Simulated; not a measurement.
{"material": "amorphous Si₆₃Ba₂₀B₁₇ oxide", "nominal_atomic_percent": {"B": 6.26, "Ba": 7.37, "O": 63.17, "Si": 23.2}, "how_its_cells_were_made": "The learned potential PET-MAD-S 1.6 cooled 6 melts of about 99 atoms (starting temperature 4100 to 4400 K) at 110 to 120 K/ps, with its pressure corrected to DFT's, to 45% of their starting temperature, and then to 300 K in a few ps. VASP, in r²SCAN+rVV10 without spin, then relaxed each glass's atoms and volume at 0 K. Springs kept the hot anions from pairing. So fast a quench leaves more disorder than a real glass has, and the composition may really crystallise or unmix.", "cell": "Number 3 of 6. One cell's values scatter about the glass's.", "atoms_in_the_cell": {"B": 6, "Ba": 7, "O": 62, "Si": 23}, "structure": {"method": "A learned potential's quench, last relaxed in r²SCAN+rVV10 by our DFT code.", "cubic_cell_side_angstrom": 11.273, "positions_angstrom": {"B": [[8.11, 9.55, 6.01], [0.9, 3.64, 2.09], [4.35, 3.68, 3.38], [7.86, 0.14, 1.92], [6.0, 9.77, 7.01], [9.83, 0.91, 0.57]], "Ba": [[2.27, 6.46, 8.41], [10.52, 2.69, 9.4], [0.28, 9.58, 1.38], [5.8, 6.33, 6.46], [6.85, 11.01, 9.71], [3.57, 0.55, 2.04], [11.23, 9.61, 8.18]], "O": [[4.22, 7.02, 4.31], [0.32, 2.87, 3.06], [10.35, 7.04, 4.62], [2.89, 9.79, 0.96], [1.78, 6.97, 1.2], [10.46, 0.84, 7.65], [4.45, 9.54, 3.42], [2.58, 0.22, 7.9], [5.12, 0.45, 4.72], [0.93, 8.83, 4.25], [10.19, 4.41, 4.81], [8.62, 9.14, 9.39], [7.18, 10.36, 2.44], [4.46, 7.44, 1.76], [4.51, 3.26, 2.07], [10.53, 6.98, 0.96], [3.88, 2.93, 10.85], [3.4, 5.45, 6.18], [2.9, 10.4, 5.28], [3.09, 8.86, 7.83], [8.92, 8.4, 2.36], [3.88, 10.3, 9.88], [5.33, 9.23, 5.83], [8.32, 9.54, 4.65], [8.72, 8.6, 6.79], [6.37, 8.67, 7.95], [1.6, 6.35, 4.39], [5.12, 10.73, 7.66], [7.13, 4.23, 7.92], [5.11, 3.05, 4.33], [1.35, 9.18, 10.22], [7.97, 5.9, 5.33], [9.06, 5.73, 2.89], [8.7, 4.73, 10.16], [2.67, 2.74, 8.6], [0.4, 10.92, 5.7], [7.95, 6.55, 0.77], [0.71, 5.46, 10.44], [1.2, 2.05, 6.54], [7.92, 6.66, 8.41], [7.24, 10.44, 6.59], [6.42, 2.19, 6.42], [10.3, 1.8, 5.09], [5.33, 2.4, 8.81], [7.87, 1.84, 8.76], [4.25, 4.86, 8.86], [3.53, 7.74, 10.65], [2.04, 3.18, 1.44], [7.41, 3.93, 1.18], [6.43, 5.38, 10.31], [3.44, 4.65, 3.6], [0.67, 7.6, 6.65], [9.34, 2.23, 0.6], [3.63, 5.31, 0.58], [3.78, 2.01, 6.31], [7.21, 1.35, 1.79], [8.92, 2.82, 3.14], [1.45, 11.16, 3.2], [6.51, 7.98, 3.34], [9.13, 11.25, 1.4], [0.32, 4.81, 1.74], [10.81, 0.55, 11.07]], "Si": [[0.57, 7.44, 5.09], [0.55, 6.0, 0.63], [8.22, 2.65, 1.72], [10.28, 3.02, 4.03], [3.09, 5.84, 4.7], [4.46, 10.23, 4.92], [7.61, 5.13, 0.13], [5.14, 1.9, 5.49], [3.47, 3.76, 0.89], [4.89, 7.98, 3.2], [2.86, 9.29, 10.71], [7.54, 5.26, 9.09], [1.42, 10.35, 4.56], [11.17, 1.1, 6.26], [3.34, 6.89, 0.74], [4.06, 3.37, 9.25], [9.15, 6.89, 1.8], [7.73, 9.04, 3.25], [3.63, 10.26, 8.24], [7.96, 8.29, 8.24], [6.73, 2.61, 7.98], [9.31, 5.79, 4.53], [2.57, 1.73, 7.33]]}}, "density": {"method": "The volume that VASP's r²SCAN+rVV10 gave after the learned potential's quench.", "known_error": "It was 4% from the measured density (root mean square) in 45 oxide glasses and dense films.", "g_per_cm3": 3.09}, "thermal_conductivity": {"method": "Calculated by the harmonic theory of Allen and Feldman, in r²SCAN+rVV10 without spin, by our plane-wave PAW DFT code. That relaxed the cell's atoms again at its volume, to 0.003 eV/Å, and found its force constants by perturbation theory, at 500 eV and Γ. They were interpolated to 4×4×4 wavevectors, with the long-ranged forces of the Born charges. A mode's diffusivity sums its couplings to the others by the heat flux, and we gave that sum's delta function a Gaussian's standard deviation of 1.5 meV, which is four spacings of the lower half of the modes. The modes have Bose–Einstein statistics, and the structure is frozen at every temperature. Anharmonicity, the long free paths of sound waves, any electrons' heat and a film's interfaces are left out.", "known_error": "It usually reads low, and it failed its check on films. For about 55 bulk oxide glasses at room temperature, it gave a median 0.8 of the measured value, and 0.65 to 1.1 for eight in ten. About a quarter of those were measured as diffusivities, which we multiplied by our own heat capacities. For 19 oxide and nitride films the median was 0.8 too, but that range was 0.5 to 1.6, and it predicted the changes between one laboratory's films no better than assuming none. In–Zn and In–Ga–Zn oxides read 0.45 to 0.75, and no oxide of Hf or Zr could be checked. Other temperatures are nearly unchecked, and the cold values can be much lower still, as Si₃N₄'s was at 100 K.", "cautions": ["Some of these results are doubtful; see the notes after them."], "at_300_k_w_per_m_k": 0.62, "along_x_y_and_z_at_300_k_w_per_m_k": [0.476, 0.731, 0.652], "by_temperature_w_per_m_k": {"100 K": 0.325, "150 K": 0.437, "200 K": 0.516, "250 K": 0.575, "300 K": 0.62, "400 K": 0.683, "500 K": 0.724, "600 K": 0.751}, "notes_on_the_results": {"cautions": ["In this cell, some interpolated modes away from Γ are imaginary, and are left out."]}}, "dielectric_response": {"method": "Perturbation theory in r²SCAN+rVV10 by our DFT code, on a shifted 2×2×2 mesh, with the ions' part from the harmonic modes at Γ. One soft mode can dominate that part in a cell.", "known_error": "These weren't themselves checked against measurements. In 356 oxide cells both constants were a median 2% above those of a method in VASP, whose static constant erred by about 25% against measured oxides. That one was 1.6 to 1.8 times too high for five of nine films with much La or Zr, and only 0.4 to 0.6 of the four highest measured constants, those of Nb₂O₅, SrTa₂O₆, LaLuO₃ and a bismuth borate.", "electronic_dielectric_constant": 2.45, "static_dielectric_constant": 6.86, "mean_born_charges_e": {"B": 2.13, "Ba": 2.58, "O": -1.67, "Si": 3.17}}, "run_times": ["r²SCAN+rVV10 relaxation, perturbation theory with a field and Allen–Feldman sums in our DFT code (98 atoms): 321 s on 16 vCPUs (AMD EPYC)."]}